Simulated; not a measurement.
{"formula": "Tm2O3", "space_group": "C2/m", "property": "orbital make-up of the electronic states", "method": {"name": "r²SCAN, with Löwdin's projections of the states", "program": "our DFT code", "known_error": "In our tests on 61 crystals, our DFT code and VASP agreed within 0.05 eV on a centre and 1 point on a share nine times in ten, but another choice of orbitals often changes a share by 10 to 60% of itself, and typically moves a centre by 0.1 eV, or by 0.3 for an early metal's d and 0.7 for a metal's p."}, "notes": ["Our DFT code projects the states on free atoms' orbitals, made orthogonal by Löwdin's method, and our own script averages over energy, so counts and shares are approximate.", "A shell's centre is the mean energy of the middle 80% of its filled states, over all its element's atoms, and its marks are the means around their 10% and 90% points. Its count includes its share of the bonds, so a formally empty shell has one too.", "What a shell has below the lowest energy that is counted, as in the 2s bands of N, O and F, is left out, so its count can be short.", "Energies are from the valence-band top, and states are counted down to −12 eV. A shell may have gaps between its marks, so its centre is a mean and needn't be a level. Weight in a distant band can pull a mark far out, and the centre too.", "The shares of the highest filled and the lowest empty state are means over any states that are degenerate with them. Those within 0.3 eV can differ, since a flatter band nearby can outweigh that state.", "The rest of the states lies in shells that aren't named, such as most elements' outer s, or in no orbital, as between the atoms. Most metals' empty p shells aren't projected on, so their neighbours' counts and shares take in part of that weight.", "The d shell of Tm is wide enough to take in part of the neighbours' states, so its weight in the filled states can be too high.", "The remaining notes are on the crystal's structure and ground state.", "Tm is calculated as trivalent, with its 4f electrons held in the core, so their moment and levels are left out. Its PAW file is pslibrary's, regenerated with an added f projector that was set by agreement with VASP.", "Tm's empty 4f level may really lie below the conduction band, and narrow the gap.", "The gap in r²SCAN is usually too narrow, unless a real 4f level lies inside it."], "caution": "The crystal's structure or ground state is in some doubt; see the notes after the results.", "values": {"filled_shells": {"Tm 5d": {"electrons_per_atom": 1.2, "centre_eV": -2.3, "lower_mark_eV": -3.4, "upper_mark_eV": -1.0}, "O 2p": {"electrons_per_atom": 4.9, "centre_eV": -1.66, "lower_mark_eV": -3.1, "upper_mark_eV": -0.4}}, "shares_within_0.3_eV_of_the_valence_band_top_percent": {"O 2p": 95, "Tm 5d": 3, "the rest": 3}, "shares_within_0.3_eV_of_the_conduction_band_bottom_percent": {"Tm 5d": 76, "O 2p": 13, "the rest": 11}, "shares_of_the_highest_filled_state_percent": {"O 2p": 96, "Tm 5d": 2, "the rest": 2}, "shares_of_the_lowest_empty_state_percent": {"Tm 5d": 76, "O 2p": 13, "the rest": 11}}, "structure": {"cell": {"a": 13.711, "b": 3.404, "c": 8.428, "beta": 100.17}, "sites": [["Tm", "4i", 0.1352, 0, 0.4866], ["Tm", "4i", 0.191, 0, 0.1372], ["Tm", "4i", 0.4673, 0, 0.1861], ["O", "2a", 0, 0, 0], ["O", "4i", 0.0297, 0, 0.6568], ["O", "4i", 0.2928, 0, 0.3772], ["O", "4i", 0.3255, 0, 0.0311], ["O", "4i", 0.3726, 0, 0.7184]], "relaxed_in": "r²SCAN", "starting_structure": "a calculated one from the Open Quantum Materials Database"}, "ground_state": {"method": "r²SCAN", "program": "our DFT code", "energy_above_hull_meV_per_atom": 38, "magnetic_order_without_4f_moments": "none"}, "notes_on_the_results": {"notes": ["The remaining notes are on the crystal's structure and ground state.", "The crystal lies 38 meV per atom above another structure of this formula, a measured one (COD 1520870) in space group Ia-3."]}, "run_times": {"this_property": ["Our DFT code, r²SCAN single point with density of states (15 atoms, 192 k-points, 2,023-point k-mesh for the density of states): 52 s on 16 vCPUs (AMD EPYC)."]}}